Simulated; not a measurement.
{"formula": "La2PdS3", "space_group": "C2/c", "property": "lattice thermal conductivity", "of": {"temperature_K": 300}, "method": {"name": "the phonons' Boltzmann equation by relaxation times, with three-phonon and isotope scattering, and wave-like tunnelling between branches, on forces from r²SCAN+rVV10", "program": "The DFT code and phono3py 4.13, with our own scripts for the force constants", "known_error": "In our tests near 300 K, some in PBEsol, crystals that were too anharmonic for this method or had imaginary modes came out at 0.3 to 4 times the measured value."}, "notes": ["The crystal is taken as perfectly ordered, and any mixing of its elements on one kind of site, as in a solid solution, would usually lower the conductivity, and greatly if their masses differ widely.", "An element's sites are numbered in the order in which the structure lists them.", "Wavevectors q are in the reciprocal axes of the conventional cell.", "The remaining notes are on the crystal's structure and ground state.", "The gap in r²SCAN+rVV10 is typically 20 to 30% too narrow, by our tests."], "caution": "Some of these results are doubtful; see the notes after them.", "structure": {"cell": {"a": 12.976, "b": 7.177, "c": 7.251, "beta": 116.77}, "sites": [["La", "8f", 0.1434, 0.1957, 0.1595], ["Pd", "4e", 0, 0.507, 0.25], ["S", "4e", 0, 0.9447, 0.25], ["S", "8f", 0.1988, 0.4939, 0.4598]], "relaxed_in": "r²SCAN+rVV10", "starting_structure": "a calculated one from the Alexandria database"}, "values": {"conductivity_W_per_m_K": null}, "ground_state": {"method": "r²SCAN+rVV10", "program": "dft", "energy_above_hull_meV_per_atom": 92, "magnetic_order": "none"}, "notes_on_the_results": {"notes": ["The conductivity isn't settled, since the fitted force constants give imaginary phonons, among them a long sound wave of 5i cm⁻¹ at q = (0, 1/7, 0) (in the Brillouin zone of C2/c), with 52% of its kinetic energy on La, 31% on Pd and 17% on S (12% on S2), which may be the fit's error or a real instability.", "With the imaginary modes simply left out, phono3py gives 2.4 W/(m K) at 300 K, as a mean over directions, with principal values from 1.9 to 3.1. That is by relaxation times and tunnelling, and without four-phonon scattering. It may be far off, and counts as no value. In our test in DFT, five real crystals with modes of up to 110i cm⁻¹ came out at 0.3 to 1.9 times their measured conductivities.", "A separate calculation of its harmonic spectrum, by frozen waves, found no imaginary mode at its own wavevectors."]}, "run_times": {"this_property": ["Drawing of randomly displaced supercells: 1 s on 4 vCPUs (AMD EPYC).", "r²SCAN+rVV10 single point, 122 runs: from 6 s (36 atoms, 2×2×2 k-mesh) to 62 s (60 atoms, 12 k-points) on 16 vCPUs, summing to 40 min.", "r²SCAN DFPT permittivity and Born charges with their ground state (12 atoms, 96 k-points, further k-points of its own for the field's response): 74 s on 16 vCPUs (Intel Xeon).", "phono3py, harmonic phonons, after a fit of force constants to given forces (12 atoms, 810 q-points): 62 s on 16 vCPUs (Intel Xeon).", "phono3py, phonon Boltzmann transport by relaxation times with three-phonon scattering, after a fit of force constants to given forces (12 atoms, 810 q-points): 4.0 min on 16 vCPUs (Intel Xeon).", "Together these used 12 vCPU-hours."]}}